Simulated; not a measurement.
{"material": "amorphous Zr₁O₁.₄₅N₀.₃₆ on monolayer MoTe₂", "family": "amorphous insulators on monolayer channels", "design": {"channel": "MoTe2", "host": "Zr", "guest": null, "share": 0.5, "nitrogen": 0.2}, "what": "one periodic stack of amorphous Zr₁O₁.₄₅N₀.₃₆ and monolayer MoTe₂, with two interfaces", "formula": "Mo12Zr49H8N18O75Te24", "method": "A stack is periodic, with one perfect trigonal prismatic sheet of 12 formula units between the two faces of a film of the insulator. The film was melted and quenched alone by the learned potential PET-MAD, with every mass set to 25 u, and four hydrogens on each face, which extra anions balance (two H₂O in an oxide). Restraints kept it within 21 Å, the anions apart, and each hydrogen on an anion near its face. That potential, with D3's dispersion, laid the sheet on the film and set the stack's height. Then r²SCAN+rVV10 relaxed its atoms for up to about eight steps at Γ, and r²SCAN at one other k-point lined up the sheet and the film's middle by the potentials at their atoms. The insulator's edges are medians over 6 cells of the glass alone, which PET-MAD quenched and r²SCAN relaxed. They are from PBE0 with 1/ε∞ of exact exchange, in one snapshot of PET-MAD's zero-point and 300 K vibrations. The sheet is cut from the 2H crystal, as r²SCAN+rVV10 relaxes that. Its edges are the free sheet's in HSE06, each moved as spin–orbit coupling moves r²SCAN's. The code is our DFT code, but for the crystal, the spin–orbit shifts and the glass's ε∞, which are VASP's.", "check_against_measurements": {"summary": "This method failed its check, against 20 barriers for holes by photoemission on MoS₂ and WS₂ of one or more layers. A change of insulator was 1.31 eV off (root mean square), where 0.5 was allowed and predicting no change gives 1.28. The values were 1.0 eV off, and the worst, one each of TiO₂ and ZnO, 2.5 eV. Three changes of channel on silica were 0.95 eV off, against 0.57. Six conduction edges by internal photoemission were from 0.4 eV too low to 1.4 eV too high. These figures are from before hydrogen was tethered to the anions in the melt. The channel's gap, which the barrier for electrons subtracts, is unchecked, as are the density, the permittivity and the bonds.", "properties": {}}, "caveats": ["The barriers rest on the dipoles of the film's faces, which the potential and the assumed amount of hydrogen set, and the standard errors leave that out. The potential feels no long-range field, and nothing keeps a film unpolarised. So a stack's barriers are for the film's middle, between faces whose own can differ by 2 eV. An insulator that is grown on a sheet may meet it quite differently, and its screening of the sheet's gap isn't included.", "A stack has a gap if r²SCAN gives it over 0.3 eV at its one k-point. The others are averaged in, and the mean is unsound if they are the majority.", "By our own rule, a cell is partly crystallised if its cations' strongest Bragg peak is over half a perfect crystal's. Glassy ones have 0.15 to 0.4 of it, and some lie between.", "The hybrid's gaps of these glasses can miss those of real films by about 2 eV either way. Silica's is 9.9 eV against a measured 8.9 (Afanas'ev and Stesmans, 2000).", "The quick quench leaves defects in some films, such as molecules of water, or silicon with under four anions."], "this_stack": {"electron_barrier_ev": 1.209, "hole_barrier_ev": 1.557, "r2scan_gap_at_one_k_point_ev": 1.516}, "mean_of_all_stacks": {"electron_barrier_ev": 1.17, "hole_barrier_ev": 1.595, "percent_with_a_gap": 100.0}, "partly_crystallised": false, "strongest_bragg_peak_of_the_cations": 0.247, "closest_pair_across_without_hydrogen": {"atoms": "Te–O", "angstrom": 3.05}, "hydrogens_on_no_anion": 0, "oxygens_with_two_or_more_hydrogens": 1, "quench_ps": 14.1, "structure_from_learned_potential": {"lattice_angstrom": [[12.271, 0.0, 0.0], [-6.135, 10.627, 0.0], [0.0, 0.0, 26.084]], "sites_fractional": [["Mo", 0.1702, 0.6821, 0.0704], ["Te", 0.8367, 0.3448, 0.0055], ["Te", 0.837, 0.3469, 0.1416], ["Mo", 0.3375, 0.0144, 0.0707], ["Te", 0.0024, 0.6794, 0.0016], ["Te", 0.0049, 0.6823, 0.1401], ["Mo", 0.1711, 0.1808, 0.071], ["Te", 0.8351, 0.8465, 0.0025], ["Te", 0.837, 0.8461, 0.1402], ["Mo", 0.3377, 0.5146, 0.071], ["Te", 0.0031, 0.1824, 0.0042], ["Te", 0.0051, 0.1794, 0.1408], ["Mo", 0.5045, 0.8472, 0.0712], ["Te", 0.1692, 0.5128, 0.0023], ["Te", 0.1713, 0.5176, 0.1387], ["Mo", 0.5039, 0.3469, 0.0713], ["Te", 0.1699, 0.0129, 0.0023], ["Te", 0.1703, 0.0133, 0.1394], ["Mo", 0.6703, 0.6802, 0.0716], ["Te", 0.3381, 0.3487, 0.0025], ["Te", 0.3374, 0.3472, 0.1396], ["Mo", 0.8365, 0.0132, 0.072], ["Te", 0.5043, 0.6803, 0.0021], ["Te", 0.5035, 0.6802, 0.1402], ["Mo", 0.6692, 0.1789, 0.073], ["Te", 0.3384, 0.8475, 0.0019], ["Te", 0.3371, 0.8478, 0.1392], ["Mo", 0.8384, 0.5144, 0.0725], ["Te", 0.505, 0.1804, 0.0025], ["Te", 0.5017, 0.1799, 0.1405], ["Mo", 0.0026, 0.8464, 0.0708], ["Te", 0.673, 0.5136, 0.0028], ["Te", 0.6699, 0.5132, 0.1404], ["Mo", 0.0041, 0.3472, 0.0729], ["Te", 0.6708, 0.0147, 0.003], ["Te", 0.6697, 0.0119, 0.141], ["Zr", 0.5324, 0.1704, 0.4765], ["Zr", 0.6259, 0.8675, 0.8128], ["Zr", 0.1995, 0.4378, 0.3205], ["O", 0.9331, 0.3608, 0.42], ["N", 0.0717, 0.2709, 0.4529], ["N", 0.228, 0.6085, 0.7283], ["O", 0.6811, 0.493, 0.7831], ["O", 0.3571, 0.34, 0.8129], ["O", 0.3783, 0.9092, 0.2758], ["O", 0.9032, 0.1726, 0.5284], ["Zr", 0.7396, 0.867, 0.4193], ["O", 0.8415, 0.024, 0.7945], ["N", 0.8751, 0.6131, 0.4246], ["O", 0.9638, 0.6126, 0.5885], ["O", 0.9233, 0.2618, 0.8796], ["O", 0.1559, 0.4036, 0.5414], ["Zr", 0.3598, 0.525, 0.5363], ["O", 0.9962, 0.7437, 0.7518], ["N", 0.984, 0.4881, 0.513], ["N", 0.6341, 0.7125, 0.7869], ["O", 0.7124, 0.1812, 0.5828], ["O", 0.1341, 0.9243, 0.8455], ["O", 0.8885, 0.6945, 0.8669], ["Zr", 0.8711, 0.8753, 0.5436], ["Zr", 0.8028, 0.3785, 0.5485], ["N", 0.921, 0.367, 0.6132], ["O", 0.0205, 0.3706, 0.7772], ["O", 0.7399, 0.5084, 0.5258], ["O", 0.2403, 0.2038, 0.4834], ["N", 0.7686, 0.7735, 0.4788], ["O", 0.7954, 0.879, 0.6917], ["O", 0.1566, 0.0928, 0.3806], ["Zr", 0.5354, 0.9583, 0.6799], ["O", 0.2373, 0.4261, 0.2492], ["O", 0.7103, 0.9944, 0.4667], ["O", 0.2181, 0.3581, 0.7187], ["Zr", 0.275, 0.6535, 0.8098], ["Zr", 0.5057, 0.5071, 0.7929], ["O", 0.0034, 0.8086, 0.5215], ["Zr", 0.1738, 0.7467, 0.7117], ["O", 0.91, 0.5297, 0.8056], ["N", 0.7395, 0.9219, 0.5737], ["Zr", 0.0246, 0.4197, 0.7014], ["O", 0.0918, 0.1773, 0.8274], ["N", 0.581, 0.5197, 0.8753], ["N", 0.923, 0.8141, 0.6116], ["N", 0.6917, 0.4064, 0.6164], ["O", 0.3619, 0.3785, 0.5749], ["O", 0.5152, 0.2518, 0.5392], ["O", 0.0278, 0.024, 0.515], ["O", 0.8616, 0.0645, 0.3933], ["Zr", 0.1453, 0.0774, 0.8715], ["Zr", 0.9766, 0.7735, 0.3764], ["O", 0.9691, 0.0443, 0.2722], ["Zr", 0.6968, 0.5881, 0.4612], ["O", 0.3616, 0.5465, 0.7861], ["O", 0.0213, 0.0412, 0.7096], ["O", 0.7413, 0.0938, 0.6648], ["O", 0.3151, 0.1987, 0.8993], ["O", 0.992, 0.6447, 0.3319], ["Zr", 0.8629, 0.1875, 0.4509], ["Zr", 0.1116, 0.4677, 0.4654], ["O", 0.7301, 0.2362, 0.4906], ["Zr", 0.6942, 0.2609, 0.6547], ["Zr", 0.8423, 0.5375, 0.7346], ["Zr", 0.0215, 0.6657, 0.4807], ["O", 0.3332, 0.4173, 0.3659], ["Zr", 0.0927, 0.8058, 0.5921], ["O", 0.5305, 0.7546, 0.6774], ["O", 0.1024, 0.8741, 0.4324], ["O", 0.317, 0.6231, 0.348], ["O", 0.2393, 0.6198, 0.5245], ["O", 0.0582, 0.1774, 0.6042], ["N", 0.1375, 0.8791, 0.6678], ["O", 0.0948, 0.2581, 0.3483], ["O", 0.9873, 0.0274, 0.908], ["Zr", 0.7612, 0.5272, 0.8538], ["Zr", 0.5835, 0.2445, 0.3634], ["O", 0.5086, 0.8988, 0.6006], ["O", 0.4938, 0.5238, 0.7121], ["Zr", 0.9924, 0.0663, 0.3455], ["Zr", 0.3362, 0.5518, 0.6888], ["O", 0.158, 0.4648, 0.646], ["Zr", 0.217, 0.2692, 0.4131], ["O", 0.4072, 0.1333, 0.3345], ["Zr", 0.3522, 0.8022, 0.5459], ["Zr", 0.8359, 0.0447, 0.7203], ["Zr", 0.9591, 0.8481, 0.6905], ["N", 0.7948, 0.65, 0.6906], ["N", 0.4839, 0.9663, 0.5014], ["O", 0.6039, 0.5991, 0.3998], ["N", 0.517, 0.1163, 0.6666], ["O", 0.2192, 0.7842, 0.7855], ["O", 0.6339, 0.9624, 0.7457], ["Zr", 0.7963, 0.6094, 0.6136], ["Zr", 0.8897, 0.1902, 0.6098], ["N", 0.5578, 0.798, 0.4004], ["Zr", 0.0544, 0.744, 0.8269], ["Zr", 0.656, 0.0176, 0.5402], ["O", 0.0757, 0.4958, 0.3301], ["Zr", 0.0959, 0.5322, 0.5849], ["O", 0.4438, 0.786, 0.8297], ["O", 0.3515, 0.8857, 0.6902], ["O", 0.1527, 0.8577, 0.3376], ["O", 0.1145, 0.628, 0.8586], ["Zr", 0.1927, 0.6992, 0.354], ["Zr", 0.5371, 0.4116, 0.5641], ["O", 0.5649, 0.3162, 0.4281], ["Zr", 0.1078, 0.219, 0.5257], ["O", 0.0059, 0.5761, 0.6921], ["O", 0.8142, 0.4064, 0.8855], ["Zr", 0.4428, 0.6035, 0.3987], ["O", 0.48, 0.7287, 0.5303], ["O", 0.3385, 0.0624, 0.4538], ["N", 0.1161, 0.6234, 0.4229], ["O", 0.2111, 0.7253, 0.6084], ["Zr", 0.2049, 0.3576, 0.7993], ["O", 0.8104, 0.361, 0.7151], ["O", 0.3842, 0.5975, 0.6108], ["Zr", 0.9133, 0.4833, 0.3724], ["O", 0.9691, 0.221, 0.6881], ["Zr", 0.8904, 0.0887, 0.8669], ["Zr", 0.1401, 0.1994, 0.674], ["O", 0.5241, 0.5151, 0.5048], ["O", 0.6408, 0.6285, 0.5993], ["O", 0.2012, 0.8149, 0.5153], ["O", 0.2825, 0.1667, 0.6699], ["Zr", 0.5098, 0.9293, 0.4245], ["O", 0.8818, 0.8687, 0.366], ["O", 0.3107, 0.5087, 0.4553], ["N", 0.5924, 0.1114, 0.4037], ["Zr", 0.3217, 0.0365, 0.6504], ["O", 0.1808, 0.4683, 0.8503], ["Zr", 0.9936, 0.4306, 0.8457], ["O", 0.7536, 0.3714, 0.3378], ["O", 0.3387, 0.866, 0.3891], ["Zr", 0.653, 0.6999, 0.7111], ["O", 0.712, 0.9556, 0.8782], ["Zr", 0.177, 0.9854, 0.498], ["Zr", 0.2787, 0.0006, 0.3793], ["O", 0.2463, 0.9988, 0.5757], ["Zr", 0.5742, 0.7577, 0.5986], ["H", 0.2216, 0.4576, 0.2178], ["H", 0.9787, 0.0765, 0.2378], ["H", 0.3901, 0.9899, 0.2871], ["H", 0.3571, 0.9054, 0.2399], ["H", 0.7849, 0.3454, 0.9129], ["H", 0.3566, 0.2611, 0.8721], ["H", 0.5993, 0.601, 0.8932], ["H", 0.5153, 0.4483, 0.8973]]}, "structure_after_r2scan": {"lattice_angstrom": [[12.271, 0.0, 0.0], [-6.135, 10.627, 0.0], [0.0, 0.0, 26.084]], "sites_fractional": [["Mo", 0.1995, 0.7109, 0.0715], ["Te", 0.8692, 0.3723, 0.006], ["Te", 0.8668, 0.3723, 0.1431], ["Mo", 0.3691, 0.0412, 0.0713], ["Te", 0.0323, 0.7059, 0.0023], ["Te", 0.0347, 0.7081, 0.1425], ["Mo", 0.2009, 0.2082, 0.072], ["Te", 0.8637, 0.8706, 0.0033], ["Te", 0.8659, 0.872, 0.1419], ["Mo", 0.3703, 0.5417, 0.0723], ["Te", 0.0345, 0.2092, 0.004], ["Te", 0.0351, 0.2051, 0.1423], ["Mo", 0.5333, 0.8713, 0.0718], ["Te", 0.1996, 0.5399, 0.0042], ["Te", 0.2019, 0.5451, 0.1389], ["Mo", 0.5333, 0.3709, 0.072], ["Te", 0.197, 0.0373, 0.004], ["Te", 0.2001, 0.0393, 0.1401], ["Mo", 0.6986, 0.7067, 0.0729], ["Te", 0.3682, 0.375, 0.0032], ["Te", 0.3686, 0.3735, 0.1411], ["Mo", 0.8693, 0.0398, 0.0726], ["Te", 0.5343, 0.7063, 0.0024], ["Te", 0.5333, 0.7069, 0.1422], ["Mo", 0.6994, 0.2068, 0.0735], ["Te", 0.3679, 0.8738, 0.0021], ["Te", 0.3681, 0.8752, 0.14], ["Mo", 0.8713, 0.5409, 0.0736], ["Te", 0.5358, 0.2072, 0.0023], ["Te", 0.5322, 0.2058, 0.1418], ["Mo", 0.0298, 0.8694, 0.0724], ["Te", 0.7037, 0.5399, 0.0048], ["Te", 0.7003, 0.5389, 0.1411], ["Mo", 0.0332, 0.3712, 0.0742], ["Te", 0.7018, 0.0413, 0.0041], ["Te", 0.7004, 0.0384, 0.1411], ["Zr", 0.5253, 0.1625, 0.4732], ["Zr", 0.6208, 0.8654, 0.813], ["Zr", 0.1953, 0.432, 0.3194], ["O", 0.9242, 0.3536, 0.4189], ["N", 0.0614, 0.2631, 0.4529], ["N", 0.2196, 0.6032, 0.729], ["O", 0.6725, 0.4892, 0.7841], ["O", 0.349, 0.3389, 0.8149], ["O", 0.3319, 0.8331, 0.2825], ["O", 0.8912, 0.1606, 0.5284], ["Zr", 0.7321, 0.8605, 0.4174], ["O", 0.834, 0.0234, 0.7942], ["N", 0.8684, 0.6059, 0.4224], ["O", 0.9597, 0.6071, 0.5887], ["O", 0.9142, 0.2587, 0.8793], ["O", 0.1475, 0.3961, 0.5417], ["Zr", 0.3505, 0.5154, 0.5357], ["O", 0.9884, 0.7423, 0.752], ["N", 0.9743, 0.4789, 0.5124], ["N", 0.6279, 0.7097, 0.7867], ["O", 0.7037, 0.174, 0.5821], ["O", 0.1261, 0.9209, 0.8479], ["O", 0.8797, 0.6903, 0.8663], ["Zr", 0.8649, 0.8692, 0.5438], ["Zr", 0.7892, 0.3674, 0.5463], ["N", 0.9096, 0.3609, 0.6122], ["O", 0.0131, 0.3675, 0.7776], ["O", 0.7417, 0.5106, 0.5242], ["O", 0.2335, 0.2014, 0.4837], ["N", 0.7657, 0.7712, 0.4774], ["O", 0.7872, 0.8726, 0.6915], ["O", 0.1545, 0.0922, 0.3818], ["Zr", 0.5287, 0.9519, 0.6784], ["O", 0.2331, 0.4237, 0.2473], ["O", 0.7022, 0.9849, 0.4651], ["O", 0.2114, 0.3534, 0.7189], ["Zr", 0.2681, 0.6512, 0.8108], ["Zr", 0.4983, 0.504, 0.7936], ["O", 0.9948, 0.8009, 0.5215], ["Zr", 0.168, 0.7427, 0.7117], ["O", 0.9036, 0.5275, 0.8062], ["N", 0.7291, 0.9113, 0.5729], ["Zr", 0.0167, 0.4161, 0.7023], ["O", 0.0853, 0.1735, 0.8266], ["N", 0.5745, 0.5216, 0.8762], ["N", 0.9162, 0.8073, 0.6116], ["N", 0.6857, 0.4017, 0.6155], ["O", 0.3591, 0.3715, 0.5736], ["O", 0.5368, 0.2616, 0.5351], ["O", 0.024, 0.0176, 0.5171], ["O", 0.8537, 0.0582, 0.3916], ["Zr", 0.1429, 0.0786, 0.8724], ["Zr", 0.9701, 0.769, 0.3749], ["O", 0.9633, 0.0473, 0.2719], ["Zr", 0.6938, 0.5865, 0.4601], ["O", 0.353, 0.5426, 0.786], ["O", 0.0117, 0.036, 0.7092], ["O", 0.7333, 0.0878, 0.6641], ["O", 0.3115, 0.2004, 0.9011], ["O", 0.9914, 0.6405, 0.3312], ["Zr", 0.8556, 0.1797, 0.4494], ["Zr", 0.1017, 0.4609, 0.465], ["O", 0.723, 0.2238, 0.4888], ["Zr", 0.6875, 0.2566, 0.6541], ["Zr", 0.8345, 0.5329, 0.7356], ["Zr", 0.0089, 0.6568, 0.48], ["O", 0.3306, 0.4117, 0.3642], ["Zr", 0.086, 0.7985, 0.5919], ["O", 0.5215, 0.7464, 0.6765], ["O", 0.0932, 0.8654, 0.4322], ["O", 0.3083, 0.6131, 0.3493], ["O", 0.2316, 0.6119, 0.5235], ["O", 0.0512, 0.1725, 0.6045], ["N", 0.1298, 0.8719, 0.6672], ["O", 0.0908, 0.2548, 0.349], ["O", 0.9877, 0.0345, 0.9096], ["Zr", 0.7517, 0.5231, 0.8554], ["Zr", 0.5778, 0.2325, 0.3593], ["O", 0.5006, 0.8896, 0.5993], ["O", 0.4866, 0.5188, 0.713], ["Zr", 0.989, 0.0632, 0.3454], ["Zr", 0.3284, 0.547, 0.6889], ["O", 0.1491, 0.4604, 0.6465], ["Zr", 0.2127, 0.2693, 0.4145], ["O", 0.3994, 0.1202, 0.3322], ["Zr", 0.3443, 0.7946, 0.5452], ["Zr", 0.8285, 0.0395, 0.7199], ["Zr", 0.9523, 0.844, 0.6903], ["N", 0.7873, 0.6445, 0.6907], ["N", 0.4762, 0.9577, 0.5002], ["O", 0.6019, 0.5964, 0.3985], ["N", 0.5107, 0.1102, 0.6646], ["O", 0.2115, 0.7801, 0.7856], ["O", 0.6259, 0.9555, 0.7446], ["Zr", 0.7901, 0.6027, 0.614], ["Zr", 0.8828, 0.1857, 0.6097], ["N", 0.5482, 0.7887, 0.3995], ["Zr", 0.0475, 0.7424, 0.8273], ["Zr", 0.6507, 0.0113, 0.5387], ["O", 0.0698, 0.4882, 0.3294], ["Zr", 0.0876, 0.5258, 0.5845], ["O", 0.4384, 0.7835, 0.8293], ["O", 0.3458, 0.8826, 0.6906], ["O", 0.1425, 0.8593, 0.3363], ["O", 0.1069, 0.6262, 0.8594], ["Zr", 0.1849, 0.6913, 0.3524], ["Zr", 0.5351, 0.4109, 0.5624], ["O", 0.553, 0.3017, 0.4229], ["Zr", 0.0977, 0.2109, 0.5254], ["O", 0.998, 0.5721, 0.693], ["O", 0.8052, 0.4023, 0.8862], ["Zr", 0.4364, 0.5927, 0.3986], ["O", 0.4709, 0.7177, 0.5297], ["O", 0.3305, 0.0562, 0.4544], ["N", 0.1075, 0.6161, 0.4231], ["O", 0.2054, 0.7183, 0.6084], ["Zr", 0.197, 0.3556, 0.7996], ["O", 0.8025, 0.3567, 0.7151], ["O", 0.3755, 0.5863, 0.6104], ["Zr", 0.9079, 0.4761, 0.3708], ["O", 0.9615, 0.2177, 0.6878], ["Zr", 0.8868, 0.088, 0.8666], ["Zr", 0.1325, 0.1949, 0.6741], ["O", 0.5188, 0.5106, 0.5025], ["O", 0.6332, 0.619, 0.5977], ["O", 0.1918, 0.8073, 0.5155], ["O", 0.2727, 0.1591, 0.6703], ["Zr", 0.4983, 0.9182, 0.4232], ["O", 0.8774, 0.866, 0.3647], ["O", 0.3001, 0.4924, 0.4543], ["N", 0.5837, 0.1004, 0.4015], ["Zr", 0.314, 0.0306, 0.6508], ["O", 0.172, 0.4654, 0.8506], ["Zr", 0.9851, 0.4287, 0.8461], ["O", 0.7499, 0.3632, 0.3357], ["O", 0.3278, 0.8593, 0.3886], ["Zr", 0.6453, 0.6937, 0.7112], ["O", 0.7098, 0.9511, 0.8782], ["Zr", 0.1691, 0.9753, 0.4982], ["Zr", 0.2697, 0.9972, 0.3789], ["O", 0.2411, 0.9923, 0.5758], ["Zr", 0.5648, 0.7479, 0.5978], ["H", 0.2301, 0.4776, 0.2208], ["H", 0.9942, 0.0975, 0.2413], ["H", 0.3543, 0.9191, 0.291], ["H", 0.3316, 0.8326, 0.2452], ["H", 0.7713, 0.3308, 0.909], ["H", 0.352, 0.2654, 0.8746], ["H", 0.5973, 0.6049, 0.8934], ["H", 0.5092, 0.4532, 0.8993]]}, "definitions": "The barrier for holes is the channel's valence edge less the insulator's, and that for electrons is the insulator's conduction edge less the channel's. By our own rule, the glass's valence edge passes over one filled level for every 20 anions, which in oxides usually puts it 0.2 to 0.7 eV under the highest, and with nitrogen can put it further. Its conduction edge passes over up to as many empty levels that are spread over fewer than ten atoms.", "run_times": ["r²SCAN and HSE06 on the channel in our DFT code, 2 runs (3 to 12 atoms): 17 to 235 s each on 16 vCPUs (AMD EPYC, Intel Xeon).", "melt, quench and vibrations of the glass with PET-MAD, 6 runs (101 atoms): 2,112 to 2,162 s each on 4 vCPUs (AMD EPYC).", "r²SCAN relaxation of the glass in our DFT code, 6 runs (101 atoms): 88 to 740 s each on 16 vCPUs (AMD EPYC).", "levels of the glass in our DFT code, once with HSE06 and twice with dielectric-dependent PBE0, 6 runs (101 atoms): 194 to 850 s each on 16 vCPUs (AMD EPYC, Intel Xeon).", "melt and quench of the film with PET-MAD, 16 runs (150 atoms): 984 to 2,582 s each on 4 vCPUs (AMD EPYC, Intel Xeon).", "relaxation of the sheet on the film with PET-MAD and D3, 16 runs (186 atoms): 273 to 672 s each on 4 vCPUs (AMD EPYC, Intel Xeon).", "r²SCAN+rVV10 relaxation of the stack in our DFT code, 16 runs (186 atoms): 106 to 257 s each on 16 vCPUs (AMD EPYC, Intel Xeon)."]}